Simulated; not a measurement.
{"formula": "Ca5Ga3", "space_group": "I4/mcm", "property": "thermal expansion", "method": {"name": "the quasi-harmonic approximation to first order (Grüneisen's relation), by finite displacements in r²SCAN", "program": "The DFT code for the forces and stresses, with our own scripts for the phonons and their sums", "known_error": "In our test of r²SCAN on 24 metals, mostly elements, the mean coefficient near 300 K was typically 10% from the measured one, and nine in ten were within 27%, while along an axis r²SCAN and PBEsol differed by up to 7 × 10⁻⁶/K in seven metals, and by 17 in a layered one."}, "notes": ["The phonons are frozen waves at one special wavevector, in a supercell of 32 atoms, with the crystal pulled and pushed by up to 0.8%.", "The modes and the stiffness are kept as at 0 K, so above 300 K a real crystal's coefficient usually rises further than these do.", "The full quasi-harmonic approximation, which lets the crystal soften as it swells, is no surer than the first order. Here the full approximation takes each frequency as a straight line in the strain. In our test on seven cubic crystals, a fifth to a third of its rise over the first-order value came from that simplification.", "In our test, a finer set of wavevectors typically moved the Grüneisen parameter of a group of modes by under 0.1, but by up to 0.4, and its mean frequency by up to 6%.", "The listed modes are at the volume of 0 K, and their Grüneisen parameters are for pressure from all sides. A single mode's is less sure than a group's, above all at a low frequency.", "In a metal the axes are much less sure than their mean.", "Left out are defects, melting and other changes of phase, and any anharmonicity beyond the modes' shift with strain.", "The spins are held in their order of 0 K at every temperature, so the change of volume as that order is lost, as in Invar, is left out too, as is their heat capacity.", "Heat's excitation of an ion's low-lying d or f levels isn't calculated, so where such levels are unequally filled the axes can be far off.", "In our test of r²SCAN on magnetic metals, the mean coefficient was 1% too high for Fe, 18% too high for Co, 19% too low for Ni (against values from memory), and 2.4 times the measured one for Cr, which is near its Néel point.", "A mean coefficient is over the directions, and at one temperature unless a range is named. The bulk moduli are Reuss's bound. Those at 0 and 300 K are the static lattice's at those temperatures' volumes, so they have only the softening that comes from swelling. The modes are grouped by frequency, and their Grüneisen parameters are weighted by heat capacity. Those, the thermal pressures and any compliances are at the volume of 0 K with zero-point motion, and the mean coefficient is the thermal pressure over three times the modulus there.", "Wavevectors q are in the reciprocal axes of the conventional cell."], "caution": "Some of these results are doubtful; see the notes after them.", "structure": {"cell": {"a": 7.914, "c": 14.886}, "sites": [["Ca", "4c", 0, 0, 0], ["Ca", "16l", 0.1789, 0.6789, 0.1436], ["Ga", "4a", 0, 0, 0.25], ["Ga", "8h", 0.391, 0.891, 0]], "relaxed_in": "r²SCAN", "starting_structure": "a calculated one from the Materials Project"}, "values": {"mean_linear_expansion_at_300_K_1e-6_per_K": 18.1, "expansion_by_axis_at_300_K_1e-6_per_K": {"a": 14.1, "b": 14.1, "c": 26}, "thermal_pressure_by_axis_at_300_K_MPa_per_K": {"a": 1.7, "b": 1.7, "c": 1.8}, "compliances_at_0_K_per_TPa": {"S11 + S12": 22.4, "S13": -13.1, "S33": 38.5}, "mean_linear_expansion_by_temperature_1e-6_per_K": {"100 K": 14.2, "200 K": 17.4, "300 K": 18.1, "400 K": 18.4, "500 K": 18.5, "700 K": 18.6, "1000 K": null, "1300 K": null}, "mean_linear_expansion_from_300_to_1000_K_1e-6_per_K": null, "fully_quasi_harmonic_expansion_at_300_K_1e-6_per_K": 19.6, "mean_gruneisen_parameter_at_300_K": 1.26, "mean_frequency_by_third_of_the_modes_cm-1": {"lowest": 77, "middle": 123, "highest": 174}, "gruneisen_parameter_by_third_of_the_modes": {"lowest": 1.2, "middle": 1.3, "highest": 1.3}, "part_of_mean_expansion_by_third_of_the_modes_1e-6_per_K": {"lowest": 5.8, "middle": 6.3, "highest": 6.0}, "thermal_pressure_at_300_K_MPa_per_K": 1.8, "zero_point_swelling_percent_of_volume": 0.51, "volume_at_300_K_Å3_per_atom": 29.65, "density_at_300_K_g_per_cm3": 2.87, "static_bulk_modulus_GPa": 33, "bulk_modulus_at_0_K_GPa": 32, "bulk_modulus_at_300_K_GPa": 31, "heat_capacity_at_constant_pressure_at_300_K_J_per_K_mol_atoms": 25.1, "specific_heat_at_300_K_J_per_g_K": 0.49, "electrons_part_of_heat_capacity_J_per_K_mol_atoms": 0.5, "calculated_wavevectors": [{"at": "q = (1/2, 1/2, 0)", "modes_as_cm-1_and_gruneisen_parameter": [[51, 2.9], [55, 0.7], [56, 0.4], [61, 1.5], [67, 0.4], [71, 0.9], [73, 1.0], [74, 1.5], [76, 1.2], [78, 0.7], [83, 0.7], [94, 1.5], [95, 1.1], [97, 1.9], [102, 1.2], [102, 1.7], [107, 1.2], [107, 0.9], [109, 1.5], [111, 1.0], [117, 1.6], [118, 1.2], [120, 1.3], [126, 2.1], [127, 1.0], [127, 1.1], [129, 1.3], [131, 1.3], [132, 1.4], [135, 1.4], [136, 1.5], [138, 1.6], [145, 1.6], [147, 1.8], [149, 1.5], [153, 1.0], [157, 1.6], [164, 1.1], [166, 1.1], [172, 1.01], [178, 1.52], [183, 1.16], [184, 1.18], [184, 1.56], [186, 1.24], [188, 1.55], [211, 0.91], [216, 1.05]]}]}, "ground_state": {"method": "r²SCAN", "program": "dft", "energy_above_hull_meV_per_atom": 6, "magnetic_order": "ferromagnetic", "kind_of_order_is_decided_in_this_method": false}, "notes_on_the_results": {"notes": ["The wavevectors were chosen by the learned potential PET-OMat, which gives 21.8 × 10⁻⁶/K for the mean coefficient at 300 K, on a structure that the potential relaxed and DFT didn't. In our tests such a set typically missed a denser one's mean coefficient by 1%, and one time in ten by 4%, and an axis by three times as much.", "By 1000 K its length along an axis has changed by over 1.7%, beyond which this first-order theory isn't trusted. At face value, and if the crystal stays solid, its mean coefficients in 10⁻⁶/K are 18.7 at 1000 K, 18.7 at 1300 K and an average of 18.6 from 300 to 1000 K, none of which is counted as a result.", "No mode at these wavevectors has a negative Grüneisen parameter.", "In DFT the crystal has no imaginary mode at the wavevectors that were calculated for these numbers, near the volume that zero-point motion gives it. The electrons are smeared by 0.25 eV, which can hide an instability that comes from states near the Fermi level. The crystal is stable throughout the zone in the learned potential PET-OMat, on a structure that the potential relaxed and DFT didn't.", "A separate calculation of its harmonic spectrum, by frozen waves, found no imaginary mode at its own wavevectors.", "The remaining notes are on the crystal's structure and ground state.", "The magnetic order is undecided, since the lowest states are too close to rank with confidence. DFT often gives a metal weak moments that the real one lacks, so this one's may not be real."]}, "run_times": {"this_property": ["The learned potential PET-OMat, relaxation, and quasi-harmonic phonons in supercells (16-atom unit cell): 1.9 min on 4 vCPUs (AMD EPYC).", "r²SCAN single point, 52 runs (spin-polarised): from 19 s (16 atoms, 5×5×5 k-mesh) to 17 min (32 atoms, 36 k-points) on 16 vCPUs, summing to 3.9 h.", "Together these used 63 vCPU-hours."]}}